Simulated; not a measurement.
{"molecule": "W(NtBu)(NMe2)2", "what": "The cross section and rate for the ionisation of (tert-butylimido)bis(dimethylamido)tungsten by electrons, with its polarisability, in the gas", "formula": "C8H21N3W", "ligands": {"NtBu": "tert-butylimido", "NMe2": "dimethylamido"}, "about": "Each species is calculated as one molecule in vacuum, in its lowest form found. Molecules are chosen to fill series, and some have never been made.", "series": ["The ions of M(NtBu)(NMe2)2, in the gas", "The ions of W(NtBu)ₙ(NMe2)2, in the gas", "The ions of W(NtBu)(NMe2)ₙ, in the gas"], "method": {"structure": "The lowest form found of the neutral, a singlet, from starts that the learned potential OrbMol-v2 proposed. It was relaxed in ωB97X-D3(BJ), in PySCF.", "cross_section": "The binary-encounter-Bethe (BEB) model of Kim and Rudd (Phys. Rev. A 50, 3954), a formula with no fitted constant, on the binding and kinetic energies of Hartree–Fock orbitals from PySCF 2.15.1. Those are in def2-TZVP. The level with the largest share (99%) of the orbital that ωB97X-D3(BJ)'s ion lacks is moved to ωB97M-V's vertical ionisation energy, as is any that lies above that, and the others keep Hartree–Fock's energies, which are often too deep. The rates depend strongly on those levels, so they're rougher than the peak. It's the total over all the ions that a collision gives, but leaves out excitation followed by autoionisation. Orbitals of like energies are listed together. Atoms beyond Ne have that basis uncontracted, and SBKJC core potentials, after Huo and Kim (Chem. Phys. Lett. 319, 576). Ionisation from those cores is left out.", "on_G₀W₀'s_levels": "The same sum, on ωB97X-D3(BJ)'s orbitals in that basis, with their binding energies from PySCF's G₀W₀ (density-fitted, by analytic continuation), and with no level moved. Each estimates a band of the photoelectron spectrum, without spin–orbit coupling, though beyond about 20 eV a real band often breaks up into satellites. Levels that DFT puts deeper than 40 eV only keep DFT's energies, and are marked so. A level's make-up is Löwdin's, in the free atoms' orbitals.", "dipole_and_polarisability": "ωB97M-V without its VV10 term, in PySCF, with all electrons in x2c-TZVPPall and diffuse functions. The polarisability is the electronic part alone, from the dipole in small static fields."}, "checks_against_measurements": ["On 1 measured peak cross section of a transition metal's compound, BEB on Hartree–Fock's levels is off by 0.30 Å² (2.0%), but that is too few to judge. BEB on G₀W₀'s levels is off by 9.7%.", "The rates, and the cross sections away from the peak, aren't checked.", "On 23 measured first photoelectron bands of transition metals' compounds (mostly closed shells), G₀W₀ is off by a mean of 0.25 eV (2.6%) and at most 0.7 eV, which passes the limit of 5% that was set beforehand. Their deeper levels aren't checked.", "On 16 measured polarisabilities (of hydrides, halides, three metallocenes and OsO4), ωB97M-V is off by a mean of 0.31 Å³ (3.6%), which passes the limit of 6% that was set beforehand, as do its trends. It had no case like this one, so this counts as unchecked."], "vertical_ionisation_energy_eV": {"ωB97M-V": 5.78, "PBE0-D3(BJ)": 5.54, "r²SCAN-D4": 5.46, "B2GP-PLYP-D3(BJ)": 5.62}, "Hartree–Fock_orbitals_[binding_eV,kinetic_eV,electrons]": [[7.1, 33.0, 2, "moved to the ionisation energy"], [9.4, 40.0, 2], [9.8, 43.6, 2], [10.3, 39.5, 4], [12.7, 37.8, 2], [12.9, 33.2, 2], [13.1, 37.8, 2], [13.5, 39.4, 2], [13.7, 28.4, 2], [13.8, 38.0, 2], [13.9, 33.6, 2], [14.4, 34.0, 2], [14.7, 27.4, 8], [16.2, 27.6, 4], [16.5, 33.0, 4], [17.0, 26.2, 4], [17.0, 32.1, 4], [17.9, 30.1, 2], [19.8, 41.6, 2], [22.8, 40.2, 4], [25.1, 34.8, 4], [26.0, 37.1, 4], [26.4, 47.4, 2], [31.1, 42.7, 2], [32.3, 47.5, 4], [53.4, 49.9, 4], [54.3, 48.9, 2], [93.9, 36.7, 2], [305.8, 436.0, 16], [422.8, 601.9, 6]], "BEB_cross_section_Å²": {"8 eV": 1.05, "10 eV": 1.97, "12 eV": 3.49, "15 eV": 6.33, "20 eV": 13.3, "30 eV": 23.6, "50 eV": 32.2, "70 eV": 34.0, "100 eV": 33.0, "200 eV": 26.1, "500 eV": 15.3, "1000 eV": 9.29}, "its_peak": {"eV": 74, "Å²": 34.0}, "BEB_rate_coefficient_for_Maxwellian_electrons_m³_per_s": {"kT = 2 eV": {"value": 2.7e-15, "with_the_methods'_highest_and_lowest_ionisation_energies": [2.7e-15, 3.4e-15]}, "kT = 3 eV": {"value": 1.2e-14, "with_the_methods'_highest_and_lowest_ionisation_energies": [1.2e-14, 1.4e-14]}, "kT = 5 eV": {"value": 5.7e-14, "with_the_methods'_highest_and_lowest_ionisation_energies": [5.7e-14, 6.1e-14]}, "kT = 10 eV": {"value": 2.5e-13, "with_the_methods'_highest_and_lowest_ionisation_energies": [2.5e-13, 2.6e-13]}}, "on_G₀W₀'s_levels": {"G₀W₀_levels_[binding_eV,kinetic_eV,electrons,make-up]": [[5.7, 31.1, 2, "66% W 5d, 31% W 6s"], [8.4, 41.3, 2, "76% N 2p"], [8.9, 45.6, 2, "65% N 2p"], [9.3, 40.9, 4, "50% N 2p, 26% W 5d"], [11.6, 40.0, 2, "48% C 2p, 21% N 2p"], [12.0, 33.8, 2, "61% C 2p, 27% H 1s"], [12.0, 37.8, 2, "40% C 2p, 24% H 1s"], [12.4, 39.9, 4, "38% C 2p, 26% N 2p"], [12.9, 29.1, 2, "57% C 2p, 41% H 1s"], [13.0, 34.0, 2, "55% C 2p, 34% H 1s"], [13.4, 34.2, 2, "49% C 2p, 31% H 1s"], [13.8, 28.0, 8, "58% C 2p, 36% H 1s"], [15.0, 28.3, 4, "64% C 2p, 24% H 1s"], [15.2, 33.9, 4, "49% C 2p, 24% N 2p"], [15.6, 26.6, 4, "52% C 2p, 25% H 1s"], [15.6, 33.0, 4, "46% C 2p, 22% N 2p"], [16.3, 30.5, 2, "44% C 2p, 23% N 2p"], [17.5, 42.2, 2, "27% C 2p, 21% H 1s"], [20.1, 41.3, 4, "31% H 1s, 23% C 2s"], [22.1, 35.6, 4, "47% C 2s, 32% H 1s"], [22.8, 43.0, 4, "36% C 2s, 23% H 1s"], [22.9, 38.5, 2, "47% C 2s, 31% H 1s"], [26.4, 43.0, 2, "47% C 2s, 23% N 2s"], [27.4, 48.1, 4, "43% N 2s, 26% C 2s"], [47.4, 50.4, 2, "99% W 5p", "DFT's"], [48.6, 49.3, 4, "95% W 5p", "DFT's"], [83.9, 37.2, 2, "96% W 5s", "DFT's"], [279.9, 435.5, 16, "99% C 1s", "DFT's"], [391.8, 601.4, 6, "100% N 1s", "DFT's"]], "BEB_cross_section_Å²": {"8 eV": 1.22, "10 eV": 2.71, "12 eV": 4.59, "15 eV": 8.61, "20 eV": 17.0, "30 eV": 28.7, "50 eV": 37.6, "70 eV": 39.1, "100 eV": 37.6, "200 eV": 29.4, "500 eV": 17.1, "1000 eV": 10.3}, "its_peak": {"eV": 70, "Å²": 39.1}, "BEB_rate_coefficient_for_Maxwellian_electrons_m³_per_s": {"kT = 2 eV": 3.6e-15, "kT = 3 eV": 1.6e-14, "kT = 5 eV": 7.3e-14, "kT = 10 eV": 3.1e-13}, "agreement": "Its first level, at 5.66 eV, is 2% below ωB97M-V's vertical ionisation energy without its spin–orbit shift. Its peak is 15% above that on Hartree–Fock's levels, and its rate at kT = 3 eV is 31% above theirs."}, "in_ωB97M-V": {"dipole_moment_D": 1.37, "mean_polarisability_Å³": 27.5}, "atoms_in_ωB97X-D3(BJ)_Å": "W 0.000 0.000 0.000; C -0.539 3.565 1.602; C 0.164 3.137 0.306; C 1.646 3.533 0.349; C -0.528 3.770 -0.909; N 0.079 1.703 0.181; H -0.057 3.091 2.471; H -1.597 3.261 1.579; H -0.493 4.658 1.730; H 2.154 3.214 -0.574; H 1.755 4.625 0.450; H 2.146 3.045 1.199; H -1.580 3.452 -0.957; H -0.033 3.452 -1.840; H -0.490 4.870 -0.849; C -1.113 -2.306 1.468; N -0.951 -0.863 1.456; C -1.564 -0.228 2.611; H -0.642 -2.768 0.586; H -2.182 -2.589 1.456; H -0.644 -2.754 2.363; H -1.114 -0.604 3.549; H -1.422 0.858 2.568; H -2.649 -0.440 2.644; C 0.919 -2.036 -1.943; N 0.884 -0.621 -1.615; C 1.563 0.192 -2.611; H 1.959 -2.407 -2.004; H 0.400 -2.636 -1.179; H 0.421 -2.233 -2.911; H 2.625 -0.102 -2.699; H 1.518 1.252 -2.332; H 1.090 0.071 -3.603", "run_times": ["ωB97X-D3(BJ) relaxations of a neutral species, with its vibrations, and its single points in four functionals and with spin–orbit coupling, and its ions at that structure, its Hartree–Fock orbitals and its dipole in small fields, in PySCF (33 atoms): 4,457 s on 16 vCPUs (AMD EPYC).", "ωB97X-D3(BJ) single points of a neutral and its cation, with the neutral's Hartree–Fock orbitals and G0W0 levels, in PySCF (33 atoms): 661 s on 16 vCPUs (AMD EPYC)."]}